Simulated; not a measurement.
{"material": "amorphous Y₀.₈La₀.₂O₁.₅ on 4H-SiC", "family": "amorphous insulators on GaN and silicon carbide", "design": {"channel": "4H-SiC", "host": "Y", "guest": "La", "share": 0.2, "nitrogen": 0}, "what": "one periodic stack of amorphous Y₀.₈La₀.₂O₁.₅ and 4H-SiC(0001), with two interfaces", "formula": "La7Y29C120H24O66Si120", "method": "Quenched from the melt with the learned potential PET-MAD, and partly relaxed in r²SCAN with the channel's inner planes held. The barriers use this stack's line-up, HSE06 edges for the channel, and dielectric-dependent PBE0 edges for the vibrating glass. The channel is two mirrored halves, whose backs are capped with hydrogen and face each other across a gap.", "check_against_measurements": {"summary": "Barriers for holes were compared with 18 photoemission values from three groups, mostly of simple oxides on GaN. A change of insulator within one group's values was 0.63 eV off, against 1.03 eV for predicting no change, but among the metal oxides alone it was hardly better than predicting no change. Barriers for electrons failed the same check (1.6 eV off, no better than no change), and oxynitrides, the interface's own dipole and the other properties are unchecked.", "properties": {"barrier for holes": {"bar": "missed, with an error in a change of 0.63 eV, where 0.5 was allowed and predicting no change gives 1.03", "least_change_taken_as_resolved": "0.65 eV"}}, "failed": {"barrier for electrons": "an error in a change of 1.63 eV, against a bar of 0.50 and 1.60 for predicting no change"}}, "known_limit": "Against 12 measured cases on GaN and SiC, ten of this method's conduction edges were within about 0.8 eV, as often high as low. MgO's was about 3 eV too low, and that of an oxide of Al and Ti 1.5 eV too high. So a change in the barrier for electrons between insulators was no better than predicting none.", "caveats": ["By our own rule, a cell is partly crystallised if its cations' strongest Bragg peak is over half a perfect crystal's. Glassy ones have 0.15 to 0.4 of it, and some lie between.", "The hybrid's gaps of these glasses can miss those of real films by about 2 eV either way. Silica's is 9.9 eV against a measured 8.9 (Afanas'ev and Stesmans, 2000), and MgO's barriers on GaN are 2.3 eV for holes and 0.1 for electrons, against a measured 1.2 and 2.8 (Supardan and colleagues, 2019)."], "caution": "Some of these results are doubtful; see the notes after them.", "quench_ps": 13.8, "partly_crystallised": false, "strongest_bragg_peak_of_the_cations": 0.382, "barriers_ev": {"electrons": 0.405, "holes": 1.88}, "r2scan_gap_at_one_k_point_ev": 1.496, "largest_force_left_ev_angstrom": 0.287, "structure_from_learned_potential": {"lattice_angstrom": [[9.228, 5.328, 0.0], [-9.228, 5.328, 0.0], [0.0, 0.0, 45.42]], "sites_fractional": [["Si", 0.0003, 0.5091, 0.6038], ["Si", 0.1668, 0.838, 0.604], ["Si", 0.9995, 0.0057, 0.6035], ["Si", 0.1697, 0.3389, 0.6054], ["Si", 0.3337, 0.6725, 0.6039], ["Si", 0.3375, 0.1718, 0.6043], ["Si", 0.5015, 0.5, 0.6039], ["Si", 0.6613, 0.8306, 0.6027], ["Si", 0.5044, 0.0072, 0.6041], ["Si", 0.6688, 0.3388, 0.604], ["Si", 0.8314, 0.6695, 0.6015], ["Si", 0.8327, 0.1689, 0.604], ["C", 0.1673, 0.6719, 0.5896], ["C", 0.3341, 0.0025, 0.5901], ["C", 0.1685, 0.1717, 0.5901], ["C", 0.3345, 0.5045, 0.5902], ["C", 0.4989, 0.8374, 0.5892], ["C", 0.5019, 0.3356, 0.5891], ["C", 0.6652, 0.6674, 0.5885], ["C", 0.8306, 0.0009, 0.5896], ["C", 0.6689, 0.1714, 0.5895], ["C", 0.8341, 0.5037, 0.5888], ["C", 0.0013, 0.8384, 0.5896], ["C", 0.0012, 0.3386, 0.5908], ["Si", 0.1669, 0.6676, 0.5481], ["Si", 0.3334, 0.0003, 0.5484], ["Si", 0.1672, 0.168, 0.5486], ["Si", 0.3333, 0.5005, 0.5486], ["Si", 0.4996, 0.834, 0.5481], ["Si", 0.5001, 0.3335, 0.5481], ["Si", 0.6664, 0.6664, 0.5476], ["Si", 0.8327, 0.0003, 0.5482], ["Si", 0.667, 0.1674, 0.5482], ["Si", 0.8332, 0.5005, 0.5477], ["Si", 0.0001, 0.8339, 0.548], ["Si", 0.0003, 0.3343, 0.5487], ["C", 0.1667, 0.5, 0.5342], ["C", 0.3333, 0.8333, 0.5342], ["C", 0.1667, 1.0, 0.5342], ["C", 0.3333, 0.3333, 0.5342], ["C", 0.5, 0.6667, 0.5342], ["C", 0.5, 0.1667, 0.5342], ["C", 0.6667, 0.5, 0.5342], ["C", 0.8333, 0.8333, 0.5342], ["C", 0.6667, 1.0, 0.5342], ["C", 0.8333, 0.3333, 0.5342], ["C", 0.0, 0.6667, 0.5342], ["C", 0.0, 0.1667, 0.5342], ["Si", 0.1667, 0.5, 0.4925], ["Si", 0.3333, 0.8333, 0.4925], ["Si", 0.1667, 1.0, 0.4925], ["Si", 0.3333, 0.3333, 0.4925], ["Si", 0.5, 0.6667, 0.4925], ["Si", 0.5, 0.1667, 0.4925], ["Si", 0.6667, 0.5, 0.4925], ["Si", 0.8333, 0.8333, 0.4925], ["Si", 0.6667, 1.0, 0.4925], ["Si", 0.8333, 0.3333, 0.4925], ["Si", 0.0, 0.6667, 0.4925], ["Si", 0.0, 0.1667, 0.4925], ["C", 0.1667, 0.6667, 0.4786], ["C", 0.3333, 0.0, 0.4786], ["C", 0.1667, 0.1667, 0.4786], ["C", 0.3333, 0.5, 0.4786], ["C", 0.5, 0.8333, 0.4786], ["C", 0.5, 0.3333, 0.4786], ["C", 0.6667, 0.6667, 0.4786], ["C", 0.8333, 0.0, 0.4786], ["C", 0.6667, 0.1667, 0.4786], ["C", 0.8333, 0.5, 0.4786], ["C", 0.0, 0.8333, 0.4786], ["C", 0.0, 0.3333, 0.4786], ["Si", 0.1667, 0.6667, 0.437], ["Si", 0.3333, 0.0, 0.437], ["Si", 0.1667, 0.1667, 0.437], ["Si", 0.3333, 0.5, 0.437], ["Si", 0.5, 0.8333, 0.437], ["Si", 0.5, 0.3333, 0.437], ["Si", 0.6667, 0.6667, 0.437], ["Si", 0.8333, 0.0, 0.437], ["Si", 0.6667, 0.1667, 0.437], ["Si", 0.8333, 0.5, 0.437], ["Si", 0.0, 0.8333, 0.437], ["Si", 0.0, 0.3333, 0.437], ["C", 1.0, 0.5, 0.4233], ["C", 0.1667, 0.8333, 0.4233], ["C", 0.0, 0.0, 0.4233], ["C", 0.1667, 0.3333, 0.4233], ["C", 0.3333, 0.6667, 0.4233], ["C", 0.3333, 0.1667, 0.4233], ["C", 0.5, 0.5, 0.4233], ["C", 0.6667, 0.8333, 0.4233], ["C", 0.5, 1.0, 0.4233], ["C", 0.6667, 0.3333, 0.4233], ["C", 0.8333, 0.6667, 0.4233], ["C", 0.8333, 0.1667, 0.4233], ["Si", 1.0, 0.5, 0.3816], ["Si", 0.1667, 0.8333, 0.3816], ["Si", 0.0, 0.0, 0.3816], ["Si", 0.1667, 0.3333, 0.3816], ["Si", 0.3333, 0.6667, 0.3816], ["Si", 0.3333, 0.1667, 0.3816], ["Si", 0.5, 0.5, 0.3816], ["Si", 0.6667, 0.8333, 0.3816], ["Si", 0.5, 1.0, 0.3816], ["Si", 0.6667, 0.3333, 0.3816], ["Si", 0.8333, 0.6667, 0.3816], ["Si", 0.8333, 0.1667, 0.3816], ["C", 0.1667, 0.6667, 0.3677], ["C", 0.3333, 0.0, 0.3677], ["C", 0.1667, 0.1667, 0.3677], ["C", 0.3333, 0.5, 0.3677], ["C", 0.5, 0.8333, 0.3677], ["C", 0.5, 0.3333, 0.3677], ["C", 0.6667, 0.6667, 0.3677], ["C", 0.8333, 0.0, 0.3677], ["C", 0.6667, 0.1667, 0.3677], ["C", 0.8333, 0.5, 0.3677], ["C", 0.0, 0.8333, 0.3677], ["C", 0.0, 0.3333, 0.3677], ["H", 0.1667, 0.6667, 0.3442], ["H", 0.3333, 0.0, 0.3442], ["H", 0.1667, 0.1667, 0.3442], ["H", 0.3333, 0.5, 0.3442], ["H", 0.5, 0.8333, 0.3442], ["H", 0.5, 0.3333, 0.3442], ["H", 0.6667, 0.6667, 0.3442], ["H", 0.8333, 0.0, 0.3442], ["H", 0.6667, 0.1667, 0.3442], ["H", 0.8333, 0.5, 0.3442], ["H", 0.0, 0.8333, 0.3442], ["H", 0.0, 0.3333, 0.3442], ["Si", 0.9976, 0.5021, 0.999], ["Si", 0.1663, 0.8333, 0.9998], ["Si", 0.999, 0.9979, 0.0006], ["Si", 0.1681, 0.3302, 0.9993], ["Si", 0.3263, 0.6623, 0.9997], ["Si", 0.3364, 0.166, 0.0007], ["Si", 0.4991, 0.5004, 0.9989], ["Si", 0.6669, 0.8319, 0.0012], ["Si", 0.5058, 0.9967, 0.9999], ["Si", 0.6682, 0.3296, 0.9991], ["Si", 0.8274, 0.6617, 0.9992], ["Si", 0.8353, 0.1657, 0.9978], ["C", 0.1642, 0.6668, 0.0137], ["C", 0.3358, 0.9983, 0.0132], ["C", 0.1675, 0.1644, 0.0138], ["C", 0.3324, 0.4982, 0.0132], ["C", 0.4972, 0.8276, 0.0139], ["C", 0.5017, 0.3345, 0.0131], ["C", 0.6643, 0.6641, 0.0139], ["C", 0.8336, 0.9997, 0.014], ["C", 0.6691, 0.1647, 0.0134], ["C", 0.8313, 0.498, 0.0136], ["C", 0.9979, 0.83, 0.0132], ["C", 0.0014, 0.3344, 0.0122], ["Si", 0.1661, 0.6667, 0.0554], ["Si", 0.3338, 0.9996, 0.0552], ["Si", 0.1667, 0.1665, 0.0554], ["Si", 0.3333, 0.4998, 0.0552], ["Si", 0.4993, 0.8322, 0.0554], ["Si", 0.5006, 0.334, 0.0551], ["Si", 0.6661, 0.6658, 0.0554], ["Si", 0.8334, 0.0004, 0.0554], ["Si", 0.6675, 0.1665, 0.055], ["Si", 0.833, 0.4995, 0.0551], ["Si", 0.9995, 0.8324, 0.0552], ["Si", 1.0, 0.3335, 0.0546], ["C", 0.1667, 0.5, 0.0692], ["C", 0.3333, 0.8333, 0.0692], ["C", 0.1667, 1.0, 0.0692], ["C", 0.3333, 0.3333, 0.0692], ["C", 0.5, 0.6667, 0.0692], ["C", 0.5, 0.1667, 0.0692], ["C", 0.6667, 0.5, 0.0692], ["C", 0.8333, 0.8333, 0.0692], ["C", 0.6667, 1.0, 0.0692], ["C", 0.8333, 0.3333, 0.0692], ["C", 0.0, 0.6667, 0.0692], ["C", 0.0, 0.1667, 0.0692], ["Si", 0.1667, 0.5, 0.1109], ["Si", 0.3333, 0.8333, 0.1109], ["Si", 0.1667, 1.0, 0.1109], ["Si", 0.3333, 0.3333, 0.1109], ["Si", 0.5, 0.6667, 0.1109], ["Si", 0.5, 0.1667, 0.1109], ["Si", 0.6667, 0.5, 0.1109], ["Si", 0.8333, 0.8333, 0.1109], ["Si", 0.6667, 1.0, 0.1109], ["Si", 0.8333, 0.3333, 0.1109], ["Si", 0.0, 0.6667, 0.1109], ["Si", 0.0, 0.1667, 0.1109], ["C", 0.1667, 0.6667, 0.1248], ["C", 0.3333, 0.0, 0.1248], ["C", 0.1667, 0.1667, 0.1248], ["C", 0.3333, 0.5, 0.1248], ["C", 0.5, 0.8333, 0.1248], ["C", 0.5, 0.3333, 0.1248], ["C", 0.6667, 0.6667, 0.1248], ["C", 0.8333, 0.0, 0.1248], ["C", 0.6667, 0.1667, 0.1248], ["C", 0.8333, 0.5, 0.1248], ["C", 0.0, 0.8333, 0.1248], ["C", 0.0, 0.3333, 0.1248], ["Si", 0.1667, 0.6667, 0.1663], ["Si", 0.3333, 0.0, 0.1663], ["Si", 0.1667, 0.1667, 0.1663], ["Si", 0.3333, 0.5, 0.1663], ["Si", 0.5, 0.8333, 0.1663], ["Si", 0.5, 0.3333, 0.1663], ["Si", 0.6667, 0.6667, 0.1663], ["Si", 0.8333, 0.0, 0.1663], ["Si", 0.6667, 0.1667, 0.1663], ["Si", 0.8333, 0.5, 0.1663], ["Si", 0.0, 0.8333, 0.1663], ["Si", 0.0, 0.3333, 0.1663], ["C", 1.0, 0.5, 0.18], ["C", 0.1667, 0.8333, 0.18], ["C", 0.0, 0.0, 0.18], ["C", 0.1667, 0.3333, 0.18], ["C", 0.3333, 0.6667, 0.18], ["C", 0.3333, 0.1667, 0.18], ["C", 0.5, 0.5, 0.18], ["C", 0.6667, 0.8333, 0.18], ["C", 0.5, 1.0, 0.18], ["C", 0.6667, 0.3333, 0.18], ["C", 0.8333, 0.6667, 0.18], ["C", 0.8333, 0.1667, 0.18], ["Si", 1.0, 0.5, 0.2217], ["Si", 0.1667, 0.8333, 0.2217], ["Si", 0.0, 0.0, 0.2217], ["Si", 0.1667, 0.3333, 0.2217], ["Si", 0.3333, 0.6667, 0.2217], ["Si", 0.3333, 0.1667, 0.2217], ["Si", 0.5, 0.5, 0.2217], ["Si", 0.6667, 0.8333, 0.2217], ["Si", 0.5, 1.0, 0.2217], ["Si", 0.6667, 0.3333, 0.2217], ["Si", 0.8333, 0.6667, 0.2217], ["Si", 0.8333, 0.1667, 0.2217], ["C", 0.1667, 0.6667, 0.2356], ["C", 0.3333, 0.0, 0.2356], ["C", 0.1667, 0.1667, 0.2356], ["C", 0.3333, 0.5, 0.2356], ["C", 0.5, 0.8333, 0.2356], ["C", 0.5, 0.3333, 0.2356], ["C", 0.6667, 0.6667, 0.2356], ["C", 0.8333, 0.0, 0.2356], ["C", 0.6667, 0.1667, 0.2356], ["C", 0.8333, 0.5, 0.2356], ["C", 0.0, 0.8333, 0.2356], ["C", 0.0, 0.3333, 0.2356], ["H", 0.1667, 0.6667, 0.2592], ["H", 0.3333, 0.0, 0.2592], ["H", 0.1667, 0.1667, 0.2592], ["H", 0.3333, 0.5, 0.2592], ["H", 0.5, 0.8333, 0.2592], ["H", 0.5, 0.3333, 0.2592], ["H", 0.6667, 0.6667, 0.2592], ["H", 0.8333, 0.0, 0.2592], ["H", 0.6667, 0.1667, 0.2592], ["H", 0.8333, 0.5, 0.2592], ["H", 0.0, 0.8333, 0.2592], ["H", 0.0, 0.3333, 0.2592], ["Y", 0.4226, 0.5837, 0.6704], ["O", 0.9888, 0.1919, 0.6988], ["Y", 0.1658, 0.667, 0.7418], ["O", 0.6565, 0.8233, 0.9036], ["O", 0.0558, 0.2385, 0.7965], ["O", 0.0075, 0.9057, 0.9077], ["Y", 0.4331, 0.7767, 0.8008], ["O", 0.0315, 0.5721, 0.9014], ["O", 0.5049, 0.4992, 0.639], ["O", 0.4405, 0.7059, 0.8479], ["Y", 0.9538, 0.6959, 0.6654], ["Y", 0.519, 0.5661, 0.8665], ["O", 0.3696, 0.1758, 0.9096], ["O", 0.8415, 0.1584, 0.9621], ["La", 0.0849, 0.2614, 0.8602], ["La", 0.9567, 0.8519, 0.7393], ["O", 0.7264, 0.6065, 0.7549], ["O", 0.3646, 0.8855, 0.8956], ["O", 0.7698, 0.4117, 0.819], ["Y", 0.1097, 0.4463, 0.933], ["O", 0.0353, 0.4392, 0.8467], ["Y", 0.7832, 0.6168, 0.8022], ["O", 0.8154, 0.6544, 0.9634], ["Y", 0.5133, 0.5137, 0.7361], ["O", 0.1767, 0.8726, 0.757], ["O", 0.3461, 0.1733, 0.6395], ["La", 0.3763, 0.1049, 0.7448], ["O", 0.9998, 0.9989, 0.9643], ["O", 0.0333, 0.218, 0.9098], ["O", 0.9999, 0.5194, 0.963], ["Y", 0.6185, 0.1695, 0.8046], ["O", 0.5747, 0.3409, 0.7191], ["O", 0.1518, 0.0922, 0.7303], ["O", 0.6683, 0.8315, 0.965], ["O", 0.9552, 0.606, 0.7755], ["O", 0.9882, 0.65, 0.7106], ["O", 0.3582, 0.0537, 0.6933], ["Y", 0.991, 0.4357, 0.7958], ["O", 0.6162, 0.1652, 0.8554], ["O", 0.9995, 0.5274, 0.6397], ["Y", 0.9824, 0.7024, 0.9335], ["O", 0.2019, 0.6471, 0.7916], ["O", 0.1582, 0.8338, 0.6408], ["O", 0.3129, 0.8657, 0.8352], ["O", 0.3143, 0.5488, 0.9019], ["O", 0.995, 0.0077, 0.6389], ["Y", 0.828, 0.9863, 0.9348], ["O", 0.6692, 0.4887, 0.8932], ["O", 0.8168, 0.3367, 0.6968], ["O", 0.4739, 0.6681, 0.7643], ["O", 0.5131, 0.0174, 0.6399], ["Y", 0.159, 0.2974, 0.7387], ["O", 0.3504, 0.365, 0.8466], ["Y", 0.9345, 0.8642, 0.8604], ["Y", 0.9863, 0.3482, 0.6668], ["O", 0.6337, 0.0347, 0.7006], ["O", 0.1767, 0.3244, 0.963], ["O", 0.1704, 0.345, 0.6415], ["La", 0.3682, 0.0844, 0.8609], ["Y", 0.5906, 0.2193, 0.6777], ["Y", 0.8442, 0.469, 0.8642], ["La", 0.1825, 0.1325, 0.6761], ["O", 0.5989, 0.7078, 0.7018], ["Y", 0.5548, 0.3728, 0.9334], ["Y", 0.1677, 0.1452, 0.9337], ["Y", 0.8182, 0.1787, 0.73], ["O", 0.6677, 0.3233, 0.9634], ["O", 0.6428, 0.8089, 0.6379], ["O", 0.8759, 0.0359, 0.8514], ["O", 0.7112, 0.6931, 0.8411], ["Y", 0.2352, 0.6804, 0.869], ["O", 0.1436, 0.046, 0.8402], ["O", 0.9493, 0.8716, 0.6881], ["O", 0.1676, 0.8387, 0.9627], ["O", 0.3422, 0.1658, 0.9644], ["O", 0.4785, 0.9558, 0.7654], ["O", 0.7692, 0.2772, 0.7675], ["O", 0.5143, 0.9858, 0.9641], ["Y", 0.2734, 0.2431, 0.8066], ["O", 0.3517, 0.3332, 0.7638], ["O", 0.9366, 0.8576, 0.796], ["O", 0.8356, 0.1671, 0.64], ["La", 0.6231, 0.9505, 0.8641], ["O", 0.3346, 0.7327, 0.7064], ["Y", 0.8059, 0.4646, 0.7362], ["Y", 0.134, 0.8187, 0.8046], ["Y", 0.3614, 0.9855, 0.9369], ["O", 0.3082, 0.6495, 0.9634], ["O", 0.3137, 0.4096, 0.7035], ["Y", 0.5483, 0.8455, 0.7328], ["O", 0.4983, 0.5071, 0.9617], ["O", 0.6807, 0.3481, 0.6391], ["O", 0.4044, 0.1431, 0.8031], ["O", 0.8047, 0.9823, 0.7504], ["O", 0.332, 0.6837, 0.6399], ["O", 0.9803, 0.6905, 0.8434], ["La", 0.788, 0.9505, 0.6731], ["Y", 0.3471, 0.8703, 0.6697], ["O", 0.0416, 0.4208, 0.7448], ["Y", 0.8639, 0.0147, 0.7991], ["Y", 0.4863, 0.685, 0.9361], ["O", 0.651, 0.979, 0.8129]]}, "structure_after_r2scan": {"lattice_angstrom": [[9.228, 5.328, 0.0], [-9.228, 5.328, 0.0], [0.0, 0.0, 45.42]], "sites_fractional": [["Si", 0.0024, 0.5022, 0.6042], ["Si", 0.166, 0.8315, 0.6053], ["Si", 0.9976, 0.0038, 0.6039], ["Si", 0.1691, 0.3356, 0.6055], ["Si", 0.3345, 0.668, 0.6036], ["Si", 0.3371, 0.1684, 0.6052], ["Si", 0.4998, 0.4964, 0.604], ["Si", 0.6616, 0.8306, 0.6018], ["Si", 0.5016, 0.0027, 0.6042], ["Si", 0.6667, 0.3355, 0.605], ["Si", 0.8313, 0.6675, 0.5942], ["Si", 0.83, 0.1633, 0.604], ["C", 0.1666, 0.6674, 0.59], ["C", 0.3314, 0.9985, 0.5909], ["C", 0.1681, 0.1683, 0.5909], ["C", 0.334, 0.5006, 0.5902], ["C", 0.4982, 0.835, 0.589], ["C", 0.5011, 0.3326, 0.5896], ["C", 0.6638, 0.6646, 0.5882], ["C", 0.8308, 0.9988, 0.5892], ["C", 0.6672, 0.169, 0.5901], ["C", 0.8346, 0.5007, 0.5897], ["C", 0.0011, 0.8359, 0.5904], ["C", 0.9997, 0.3332, 0.591], ["Si", 0.1674, 0.6669, 0.5484], ["Si", 0.3331, 0.9994, 0.5488], ["Si", 0.1673, 0.1679, 0.5489], ["Si", 0.3328, 0.4993, 0.5485], ["Si", 0.4993, 0.8342, 0.548], ["Si", 0.4995, 0.3323, 0.5484], ["Si", 0.6653, 0.6658, 0.5466], ["Si", 0.833, 0.0007, 0.548], ["Si", 0.6661, 0.1666, 0.5485], ["Si", 0.8332, 0.4992, 0.5472], ["Si", 0.001, 0.8343, 0.5473], ["Si", 0.0006, 0.3334, 0.5488], ["C", 0.1667, 0.5, 0.5342], ["C", 0.3333, 0.8333, 0.5342], ["C", 0.1667, 1.0, 0.5342], ["C", 0.3333, 0.3333, 0.5342], ["C", 0.5, 0.6667, 0.5342], ["C", 0.5, 0.1667, 0.5342], ["C", 0.6667, 0.5, 0.5342], ["C", 0.8333, 0.8333, 0.5342], ["C", 0.6667, 1.0, 0.5342], ["C", 0.8333, 0.3333, 0.5342], ["C", 0.0, 0.6667, 0.5342], ["C", 0.0, 0.1667, 0.5342], ["Si", 0.1667, 0.5, 0.4925], ["Si", 0.3333, 0.8333, 0.4925], ["Si", 0.1667, 1.0, 0.4925], ["Si", 0.3333, 0.3333, 0.4925], ["Si", 0.5, 0.6667, 0.4925], ["Si", 0.5, 0.1667, 0.4925], ["Si", 0.6667, 0.5, 0.4925], ["Si", 0.8333, 0.8333, 0.4925], ["Si", 0.6667, 1.0, 0.4925], ["Si", 0.8333, 0.3333, 0.4925], ["Si", 0.0, 0.6667, 0.4925], ["Si", 0.0, 0.1667, 0.4925], ["C", 0.1667, 0.6667, 0.4786], ["C", 0.3333, 0.0, 0.4786], ["C", 0.1667, 0.1667, 0.4786], ["C", 0.3333, 0.5, 0.4786], ["C", 0.5, 0.8333, 0.4786], ["C", 0.5, 0.3333, 0.4786], ["C", 0.6667, 0.6667, 0.4786], ["C", 0.8333, 0.0, 0.4786], ["C", 0.6667, 0.1667, 0.4786], ["C", 0.8333, 0.5, 0.4786], ["C", 0.0, 0.8333, 0.4786], ["C", 0.0, 0.3333, 0.4786], ["Si", 0.1667, 0.6667, 0.437], ["Si", 0.3333, 0.0, 0.437], ["Si", 0.1667, 0.1667, 0.437], ["Si", 0.3333, 0.5, 0.437], ["Si", 0.5, 0.8333, 0.437], ["Si", 0.5, 0.3333, 0.437], ["Si", 0.6667, 0.6667, 0.437], ["Si", 0.8333, 0.0, 0.437], ["Si", 0.6667, 0.1667, 0.437], ["Si", 0.8333, 0.5, 0.437], ["Si", 0.0, 0.8333, 0.437], ["Si", 0.0, 0.3333, 0.437], ["C", 1.0, 0.5, 0.4233], ["C", 0.1667, 0.8333, 0.4233], ["C", 0.0, 0.0, 0.4233], ["C", 0.1667, 0.3333, 0.4233], ["C", 0.3333, 0.6667, 0.4233], ["C", 0.3333, 0.1667, 0.4233], ["C", 0.5, 0.5, 0.4233], ["C", 0.6667, 0.8333, 0.4233], ["C", 0.5, 1.0, 0.4233], ["C", 0.6667, 0.3333, 0.4233], ["C", 0.8333, 0.6667, 0.4233], ["C", 0.8333, 0.1667, 0.4233], ["Si", 1.0, 0.5, 0.3816], ["Si", 0.1667, 0.8333, 0.3816], ["Si", 0.0, 0.0, 0.3816], ["Si", 0.1667, 0.3333, 0.3816], ["Si", 0.3333, 0.6667, 0.3816], ["Si", 0.3333, 0.1667, 0.3816], ["Si", 0.5, 0.5, 0.3816], ["Si", 0.6667, 0.8333, 0.3816], ["Si", 0.5, 1.0, 0.3816], ["Si", 0.6667, 0.3333, 0.3816], ["Si", 0.8333, 0.6667, 0.3816], ["Si", 0.8333, 0.1667, 0.3816], ["C", 0.1667, 0.6667, 0.3677], ["C", 0.3333, 0.0, 0.3677], ["C", 0.1667, 0.1667, 0.3677], ["C", 0.3333, 0.5, 0.3677], ["C", 0.5, 0.8333, 0.3677], ["C", 0.5, 0.3333, 0.3677], ["C", 0.6667, 0.6667, 0.3677], ["C", 0.8333, 0.0, 0.3677], ["C", 0.6667, 0.1667, 0.3677], ["C", 0.8333, 0.5, 0.3677], ["C", 0.0, 0.8333, 0.3677], ["C", 0.0, 0.3333, 0.3677], ["H", 0.1667, 0.6667, 0.3442], ["H", 0.3333, 0.0, 0.3442], ["H", 0.1667, 0.1667, 0.3442], ["H", 0.3333, 0.5, 0.3442], ["H", 0.5, 0.8333, 0.3442], ["H", 0.5, 0.3333, 0.3442], ["H", 0.6667, 0.6667, 0.3442], ["H", 0.8333, 0.0, 0.3442], ["H", 0.6667, 0.1667, 0.3442], ["H", 0.8333, 0.5, 0.3442], ["H", 0.0, 0.8333, 0.3442], ["H", 0.0, 0.3333, 0.3442], ["Si", 0.0006, 0.5027, 0.0001], ["Si", 0.1634, 0.8328, 0.0003], ["Si", 0.9957, 0.9959, 0.0009], ["Si", 0.1693, 0.33, 0.9988], ["Si", 0.3316, 0.6703, 0.9995], ["Si", 0.3342, 0.1644, 0.0005], ["Si", 0.4997, 0.4983, 0.9989], ["Si", 0.6622, 0.829, 0.0013], ["Si", 0.5087, 0.002, 0.0002], ["Si", 0.6705, 0.3332, 0.9994], ["Si", 0.8291, 0.6635, 0.9999], ["Si", 0.8368, 0.1702, 0.9982], ["C", 0.166, 0.6683, 0.0139], ["C", 0.3353, 0.998, 0.013], ["C", 0.166, 0.1634, 0.0136], ["C", 0.3334, 0.5006, 0.0123], ["C", 0.4988, 0.8324, 0.0146], ["C", 0.5009, 0.3327, 0.0131], ["C", 0.6642, 0.6636, 0.014], ["C", 0.8309, 0.9996, 0.0133], ["C", 0.6714, 0.1687, 0.0137], ["C", 0.8335, 0.4997, 0.0139], ["C", 0.9975, 0.8313, 0.014], ["C", 0.0033, 0.3348, 0.0127], ["Si", 0.1665, 0.6669, 0.0554], ["Si", 0.3338, 0.9994, 0.0551], ["Si", 0.1665, 0.1662, 0.0553], ["Si", 0.3333, 0.5002, 0.0547], ["Si", 0.4994, 0.833, 0.0556], ["Si", 0.5004, 0.3336, 0.055], ["Si", 0.6658, 0.6655, 0.0554], ["Si", 0.8326, 0.0003, 0.0552], ["Si", 0.6679, 0.1673, 0.0552], ["Si", 0.8333, 0.4998, 0.0553], ["Si", 0.9994, 0.8328, 0.0555], ["Si", 0.0006, 0.3336, 0.0548], ["C", 0.1667, 0.5, 0.0692], ["C", 0.3333, 0.8333, 0.0692], ["C", 0.1667, 1.0, 0.0692], ["C", 0.3333, 0.3333, 0.0692], ["C", 0.5, 0.6667, 0.0692], ["C", 0.5, 0.1667, 0.0692], ["C", 0.6667, 0.5, 0.0692], ["C", 0.8333, 0.8333, 0.0692], ["C", 0.6667, 1.0, 0.0692], ["C", 0.8333, 0.3333, 0.0692], ["C", 0.0, 0.6667, 0.0692], ["C", 0.0, 0.1667, 0.0692], ["Si", 0.1667, 0.5, 0.1109], ["Si", 0.3333, 0.8333, 0.1109], ["Si", 0.1667, 1.0, 0.1109], ["Si", 0.3333, 0.3333, 0.1109], ["Si", 0.5, 0.6667, 0.1109], ["Si", 0.5, 0.1667, 0.1109], ["Si", 0.6667, 0.5, 0.1109], ["Si", 0.8333, 0.8333, 0.1109], ["Si", 0.6667, 1.0, 0.1109], ["Si", 0.8333, 0.3333, 0.1109], ["Si", 0.0, 0.6667, 0.1109], ["Si", 0.0, 0.1667, 0.1109], ["C", 0.1667, 0.6667, 0.1248], ["C", 0.3333, 0.0, 0.1248], ["C", 0.1667, 0.1667, 0.1248], ["C", 0.3333, 0.5, 0.1248], ["C", 0.5, 0.8333, 0.1248], ["C", 0.5, 0.3333, 0.1248], ["C", 0.6667, 0.6667, 0.1248], ["C", 0.8333, 0.0, 0.1248], ["C", 0.6667, 0.1667, 0.1248], ["C", 0.8333, 0.5, 0.1248], ["C", 0.0, 0.8333, 0.1248], ["C", 0.0, 0.3333, 0.1248], ["Si", 0.1667, 0.6667, 0.1663], ["Si", 0.3333, 0.0, 0.1663], ["Si", 0.1667, 0.1667, 0.1663], ["Si", 0.3333, 0.5, 0.1663], ["Si", 0.5, 0.8333, 0.1663], ["Si", 0.5, 0.3333, 0.1663], ["Si", 0.6667, 0.6667, 0.1663], ["Si", 0.8333, 0.0, 0.1663], ["Si", 0.6667, 0.1667, 0.1663], ["Si", 0.8333, 0.5, 0.1663], ["Si", 0.0, 0.8333, 0.1663], ["Si", 0.0, 0.3333, 0.1663], ["C", 1.0, 0.5, 0.18], ["C", 0.1667, 0.8333, 0.18], ["C", 0.0, 0.0, 0.18], ["C", 0.1667, 0.3333, 0.18], ["C", 0.3333, 0.6667, 0.18], ["C", 0.3333, 0.1667, 0.18], ["C", 0.5, 0.5, 0.18], ["C", 0.6667, 0.8333, 0.18], ["C", 0.5, 1.0, 0.18], ["C", 0.6667, 0.3333, 0.18], ["C", 0.8333, 0.6667, 0.18], ["C", 0.8333, 0.1667, 0.18], ["Si", 1.0, 0.5, 0.2217], ["Si", 0.1667, 0.8333, 0.2217], ["Si", 0.0, 0.0, 0.2217], ["Si", 0.1667, 0.3333, 0.2217], ["Si", 0.3333, 0.6667, 0.2217], ["Si", 0.3333, 0.1667, 0.2217], ["Si", 0.5, 0.5, 0.2217], ["Si", 0.6667, 0.8333, 0.2217], ["Si", 0.5, 1.0, 0.2217], ["Si", 0.6667, 0.3333, 0.2217], ["Si", 0.8333, 0.6667, 0.2217], ["Si", 0.8333, 0.1667, 0.2217], ["C", 0.1667, 0.6667, 0.2356], ["C", 0.3333, 0.0, 0.2356], ["C", 0.1667, 0.1667, 0.2356], ["C", 0.3333, 0.5, 0.2356], ["C", 0.5, 0.8333, 0.2356], ["C", 0.5, 0.3333, 0.2356], ["C", 0.6667, 0.6667, 0.2356], ["C", 0.8333, 0.0, 0.2356], ["C", 0.6667, 0.1667, 0.2356], ["C", 0.8333, 0.5, 0.2356], ["C", 0.0, 0.8333, 0.2356], ["C", 0.0, 0.3333, 0.2356], ["H", 0.1667, 0.6667, 0.2592], ["H", 0.3333, 0.0, 0.2592], ["H", 0.1667, 0.1667, 0.2592], ["H", 0.3333, 0.5, 0.2592], ["H", 0.5, 0.8333, 0.2592], ["H", 0.5, 0.3333, 0.2592], ["H", 0.6667, 0.6667, 0.2592], ["H", 0.8333, 0.0, 0.2592], ["H", 0.6667, 0.1667, 0.2592], ["H", 0.8333, 0.5, 0.2592], ["H", 0.0, 0.8333, 0.2592], ["H", 0.0, 0.3333, 0.2592], ["Y", 0.3871, 0.539, 0.6704], ["O", 0.9683, 0.158, 0.6992], ["Y", 0.1609, 0.6437, 0.7431], ["O", 0.6518, 0.808, 0.9051], ["O", 0.0318, 0.1922, 0.7957], ["O", 0.0194, 0.8703, 0.9054], ["Y", 0.4048, 0.7235, 0.7997], ["O", 0.9987, 0.5173, 0.9017], ["O", 0.509, 0.4999, 0.639], ["O", 0.4092, 0.65, 0.8473], ["Y", 0.9412, 0.6536, 0.6676], ["Y", 0.4825, 0.5061, 0.8661], ["O", 0.3527, 0.1148, 0.9103], ["O", 0.8514, 0.177, 0.9617], ["La", 0.0578, 0.2175, 0.8598], ["La", 0.9284, 0.8112, 0.739], ["O", 0.7079, 0.5649, 0.7545], ["O", 0.3534, 0.8251, 0.8973], ["O", 0.7288, 0.3703, 0.8209], ["Y", 0.0474, 0.3744, 0.9345], ["O", 0.002, 0.3889, 0.8464], ["Y", 0.7527, 0.5772, 0.8028], ["O", 0.8241, 0.6611, 0.9642], ["Y", 0.4938, 0.4648, 0.7353], ["O", 0.1402, 0.8315, 0.7588], ["O", 0.3486, 0.1712, 0.6408], ["La", 0.3498, 0.0558, 0.7448], ["O", 0.9838, 0.9886, 0.9645], ["O", 0.0062, 0.1643, 0.91], ["O", 0.0061, 0.5133, 0.9639], ["Y", 0.6008, 0.1402, 0.8083], ["O", 0.5604, 0.2991, 0.7204], ["O", 0.1291, 0.0519, 0.7304], ["O", 0.649, 0.8175, 0.9654], ["O", 0.9281, 0.56, 0.7779], ["O", 0.9756, 0.6161, 0.7113], ["O", 0.3421, 0.0218, 0.6934], ["Y", 0.972, 0.3924, 0.7951], ["O", 0.5858, 0.1095, 0.857], ["O", 0.9969, 0.5082, 0.6404], ["Y", 0.9746, 0.6709, 0.9345], ["O", 0.1756, 0.599, 0.7921], ["O", 0.1499, 0.8184, 0.6421], ["O", 0.2746, 0.8054, 0.8377], ["O", 0.2983, 0.4998, 0.9012], ["O", 0.9895, 0.0005, 0.6393], ["Y", 0.8062, 0.978, 0.9372], ["O", 0.6324, 0.4425, 0.8929], ["O", 0.7989, 0.302, 0.6967], ["O", 0.4582, 0.6189, 0.7646], ["O", 0.5057, 0.0083, 0.6402], ["Y", 0.1375, 0.258, 0.7392], ["O", 0.3138, 0.3061, 0.846], ["Y", 0.9065, 0.8226, 0.8612], ["Y", 0.976, 0.3228, 0.6678], ["O", 0.6064, 0.9894, 0.7006], ["O", 0.1727, 0.3183, 0.9626], ["O", 0.1712, 0.3432, 0.642], ["La", 0.3331, 0.0206, 0.8625], ["Y", 0.5752, 0.1978, 0.676], ["Y", 0.8166, 0.4314, 0.8654], ["La", 0.1716, 0.0983, 0.6765], ["O", 0.5705, 0.654, 0.7016], ["Y", 0.5269, 0.3309, 0.9351], ["Y", 0.1515, 0.0925, 0.9325], ["Y", 0.7913, 0.1372, 0.7292], ["O", 0.6759, 0.3329, 0.9636], ["O", 0.6451, 0.8058, 0.6367], ["O", 0.8523, 0.9951, 0.8492], ["O", 0.6779, 0.6548, 0.8418], ["Y", 0.213, 0.6248, 0.8709], ["O", 0.1161, 0.9844, 0.8382], ["O", 0.9269, 0.8287, 0.6867], ["O", 0.1551, 0.8341, 0.9632], ["O", 0.3359, 0.1582, 0.9641], ["O", 0.4007, 0.8541, 0.7601], ["O", 0.7473, 0.2298, 0.7687], ["O", 0.53, 0.0073, 0.9645], ["Y", 0.2429, 0.1833, 0.8059], ["O", 0.3292, 0.2855, 0.7641], ["O", 0.9025, 0.8136, 0.7952], ["O", 0.8284, 0.1533, 0.6401], ["La", 0.5939, 0.8922, 0.8628], ["O", 0.3106, 0.6822, 0.7039], ["Y", 0.7939, 0.4269, 0.7376], ["Y", 0.1022, 0.772, 0.806], ["Y", 0.3537, 0.9313, 0.9377], ["O", 0.3299, 0.6844, 0.9633], ["O", 0.2912, 0.359, 0.7034], ["Y", 0.5259, 0.7923, 0.7315], ["O", 0.498, 0.4936, 0.9619], ["O", 0.684, 0.3517, 0.6404], ["O", 0.3807, 0.0882, 0.8027], ["O", 0.7758, 0.9389, 0.749], ["O", 0.3332, 0.6725, 0.6395], ["O", 0.9394, 0.6453, 0.8433], ["La", 0.7788, 0.9243, 0.6732], ["Y", 0.3465, 0.8457, 0.6698], ["O", 0.0233, 0.3877, 0.7451], ["Y", 0.8328, 0.9719, 0.798], ["Y", 0.4717, 0.6535, 0.9351], ["O", 0.6174, 0.9362, 0.8101]]}, "definitions": "The barrier for holes is the channel's valence edge less the insulator's, and that for electrons is the insulator's conduction edge less the channel's. By our own rule, the glass's valence edge passes over one filled level for every 20 anions, which in oxides usually puts it 0.2 to 0.7 eV under the highest, and with nitrogen can put it further. Its conduction edge passes over up to as many empty levels that are spread over fewer than ten atoms.", "notes_on_the_results": {"caveats": ["Half or more of this design's stacks partly crystallised, so its mean barriers aren't those of a wholly amorphous insulator."]}, "run_times": ["r²SCAN and HSE06 on the channel's crystal (8 atoms): 8 s on 16 vCPUs (Intel Xeon).", "melt, quench and vibrations of the glass with PET-MAD, 6 runs (100 atoms): 1,432 to 2,539 s each on 4 vCPUs (AMD EPYC).", "r²SCAN relaxation of the glass in the DFT code, 6 runs (100 atoms): 116 to 353 s each on 16 vCPUs (AMD EPYC, Intel Xeon).", "levels of the glass in the DFT code, once with HSE06 and twice with dielectric-dependent PBE0, 6 runs (100 atoms): 245 to 661 s each on 16 vCPUs (AMD EPYC, Intel Xeon).", "melt and quench of the insulator on the channel with PET-MAD, 10 runs (270 atoms): 729 to 1,856 s each on 16 vCPUs (AMD EPYC, Intel Xeon).", "r²SCAN relaxation of the stack in the DFT code, 10 runs (366 atoms): 270 to 1,092 s each on 16 vCPUs (Intel Xeon)."]}